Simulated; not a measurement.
{"property": "how strain changes a point defect's energies", "host": "B2 NiAl", "formula": "NiAl", "defect": "Nb on a site of Ni", "symbol": "Nb_Ni", "method": "Plane-wave PAW DFT, in a supercell of 128 sites with 6×6×6 k-points, Methfessel–Paxton smearing of 0.2 eV and the defect's own symmetry, at 0 K and without vibrations, dispersion or spin–orbit coupling. It started on that site and was rattled and relaxed, and no other site was searched. PBEsol relaxed the atoms to 0.005 eV/Å without strain, and to 0.01 at each strain of the series. r²SCAN and RPBE each moved the atoms again, without strain. Each method has its own lattice and elastic constants, and its cutoff's middle is 390 eV in PBEsol, 570 eV in r²SCAN and 390 eV in RPBE. Each relaxed cell was searched for lower electronic states of that symmetry. A strained one starts from the unstrained structure and magnetic order, so another form may come lower under strain. Dipoles come from the stress less the perfect supercell's, averaged over the defect's own symmetry.", "known_error": "On about 4×4×4 k-points the main method (PBEsol, or RPBE in Fe, Co and Ni) missed 63 measured volumes of solutes and vacancies in elemental metals by just over 25% of their mean size on average, with every clear sign right, which narrowly fails a mark that was set beforehand. It was worst in iron and for both vacancies that were checked, whose contractions came out about twice the measured ones. No compound was checked. The series' departures from straight lines depend on the k-mesh, and are unsure.", "definitions": "Strain and stress are positive in tension. The conventional cell's a lies along x and its b in the plane of x and y, and tensors are listed as xx, yy, zz, yz, xz and xy. The elastic dipole is minus the formation energy's slope in the strain, with the atoms' chemical potentials fixed. The relaxation volume is that energy's slope in the pressure, where 1 Å³ is 6.24 meV/GPa. It's the crystal's change of volume at a fixed number of sites. An atom's listed neighbours are only its nearest, and may leave out bonds that are over about a tenth longer. Under biaxial strain the crystal is a film on the named plane with a free face, and under uniaxial stress a bar along the named direction with free sides, both by linear elasticity.", "notes": [], "host_crystal": {"space_group": "Pm-3m", "a_b_c_Å": {"PBEsol": [2.862, 2.862, 2.862], "r²SCAN": [2.864, 2.864, 2.864], "RPBE": [2.916, 2.916, 2.916]}, "volume_per_atom_Å3": {"PBEsol": 11.72, "r²SCAN": 11.74, "RPBE": 12.4}, "bulk_modulus_GPa": {"PBEsol": 173, "r²SCAN": 176, "RPBE": 149}, "elastic_constants_in_PBEsol_GPa": {"C11": 225, "C12": 147, "C44": 128}}, "structure_in_PBEsol": {"point_group_within_0.04_Å": "m-3m", "in_words": "One Nb has 8 Al at 2.60 Å and 6 Ni at 2.88 Å, and lies on a site of Ni, which in the perfect crystal has 8 neighbours at a mean 2.48 Å.", "nearest_atoms_Å": ["Nb 0.00 0.00 0.00", "Al 1.50 1.50 1.50", "Al -1.50 1.50 1.50", "Al 1.50 1.50 -1.50", "Al -1.50 1.50 -1.50", "Al -1.50 -1.50 1.50", "Al 1.50 -1.50 1.50", "Al -1.50 -1.50 -1.50", "Al 1.50 -1.50 -1.50", "Ni 0.00 0.00 2.88", "Ni 2.88 0.00 0.00", "Ni -2.88 0.00 0.00", "Ni 0.00 0.00 -2.88", "Ni 0.00 2.88 0.00", "Ni 0.00 -2.88 0.00"]}, "Bader_charges_and_volumes_in_PBEsol": "Nb -0.95 e and 19.6 Å³; the perfect host's Al +1.74 e and 6.2 Å³; the perfect host's Ni -1.74 e and 17.2 Å³", "elastic_dipole_eV": {"PBEsol": [12.6, 12.6, 12.6, 0.0, 0.0, 0.0], "r²SCAN": [13.3, 13.3, 13.3, 0.0, 0.0, 0.0], "RPBE": [11.4, 11.4, 11.4, 0.0, 0.0, 0.0]}, "relaxation_volume_Å3": {"PBEsol": 11.6, "r²SCAN": 12.1, "RPBE": 12.2}, "slopes_of_the_formation_energy": {"meV_per_%_of_biaxial_strain": {"(0 0 1)": {"PBEsol": -87, "r²SCAN": -96, "RPBE": -78}}, "meV_per_%_of_strain_under_uniaxial_stress": {"[1 0 0]": {"PBEsol": -26, "r²SCAN": -29, "RPBE": -24}}}, "agreement_of_the_methods": "Each of the defect's volumes and slopes has 3 methods. Of the 3 that aren't close to zero, they agree on every sign, and their range is a median 19% of the largest size.", "series_in_PBEsol": {"hydrostatic_pressure": {"volume_change_%": [-1.5, 0.0, 1.5], "pressure_GPa": [2.68, 0.0, -2.5], "defect": {"change_in_formation_energy_meV": [192, 0, -185], "mean_distance_from_Nb_to_its_8_nearest_Al_Å": [2.587, 2.6, 2.613]}}, "biaxial_strain_on_(0 0 1)": {"strain_%": [-2.0, -1.0, 0.0, 1.0, 2.0], "stress_GPa": [-3.42, -1.75, 0.0, 1.86, 3.87], "volume_change_per_unit_strain": 0.69, "defect": {"change_in_formation_energy_meV": [82, 63, 0, -110, -256], "mean_distance_from_Nb_to_its_8_nearest_Al_Å": [2.596, 2.596, 2.6, 2.608, 2.62]}}, "uniaxial_stress_along_[1 0 0]": {"strain_%": [-1.0, 0.0, 1.0], "stress_GPa": [-1.16, 0.0, 1.02], "volume_change_per_unit_strain": 0.21, "defect": {"change_in_formation_energy_meV": [17, 0, -36], "mean_distance_from_Nb_to_its_8_nearest_Al_Å": [2.599, 2.6, 2.603]}}}, "run_times": ["PBEsol relaxation, in the DFT code (128 atoms): 30 s on 32 vCPUs (AMD EPYC).", "PBEsol relaxation and search for lower states of the perfect supercell, in the DFT code (128 atoms): 56 s on 32 vCPUs (AMD EPYC).", "PBEsol relaxation and search for lower states, in the DFT code (128 atoms): 105 s on 32 vCPUs (AMD EPYC).", "PBEsol relaxations and searches for lower states under strain of the perfect supercell, in the DFT code, 3 runs (128 atoms): 116 to 393 s each on 32 vCPUs (AMD EPYC).", "PBEsol relaxations and searches for lower states under strain, in the DFT code, 3 runs (128 atoms): 645 to 1,116 s each on 32 vCPUs (AMD EPYC, Intel Xeon).", "r²SCAN relaxation and search for lower states of the perfect supercell, in the DFT code (128 atoms): 123 s on 32 vCPUs (AMD EPYC).", "r²SCAN relaxation and search for lower states, in the DFT code (128 atoms): 1,799 s on 32 vCPUs (Intel Xeon).", "RPBE relaxation and search for lower states of the perfect supercell, in the DFT code (128 atoms): 76 s on 32 vCPUs (AMD EPYC).", "RPBE relaxation and search for lower states, in the DFT code (128 atoms): 501 s on 32 vCPUs (Intel Xeon)."]}